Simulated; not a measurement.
{"formula": "EuPtSn", "space_group": "Pnma", "property": "Mössbauer parameters", "of": {"nucleus": "119Sn"}, "method": {"name": "r²SCAN", "program": "dft", "known_error": "In our tests its isomer shifts missed 27 measured ones by 0.12 mm/s on average, and its splittings were typically a quarter off, and too large for tin(II)."}, "notes": ["The parameters are for atoms at rest. Velocities are for the γ ray of 23.87 keV. The splitting has the sign of eQVzz, for the excited level's tabulated quadrupole moment Q of −132 mb (Stone, IAEA, INDC(NDS)-0833, 2021).", "The hyperfine field rests on the calculated magnetic order, leaves out its orbital and dipolar parts, and isn't given as a value. At Sb in Pd₂MnSb it was 15% too large (Phys. Rev. C 13, OSTI 7362589).", "The isomer shift is against CaSnO₃ or SnO₂, from the density at the nucleus by a straight line that is fitted to the measured shifts of 27 sites. How well it ranks similar crystals hasn't been tested.", "Spin–orbit coupling is left out, which can move the gradients at and beside Eu, Pt and Sn. In our tests it moved some heavy elements' by next to nothing, and Bi's in Bi₂Se₃ by over half.", "The gradients are those of the magnetic state, whose order, uneven filling of the orbitals or slight distortion can give a site a gradient or an asymmetry that the structure's symmetry forbids.", "The remaining notes are on the crystal's structure and ground state.", "r²SCAN puts Eu's filled 4f levels too high, which narrows the gap of a compound of divalent Eu or closes it, and its volume can be 5% too small.", "r²SCAN can choose the wrong magnetic order in a metal."], "caution": "The crystal's structure or ground state is in some doubt; see the notes after the results.", "values": {"sites": {"Sn": {"isomer_shift_mm_per_s": 1.77, "quadrupole_splitting_mm_per_s": -0.8, "Vzz_1e21_V_per_m2": 9.34, "asymmetry": 0.42, "Vzz_axis": "towards a neighbouring Pt", "contact_hyperfine_field_T": null}}}, "structure": {"cell": {"a": 7.507, "b": 4.686, "c": 7.962}, "sites": [["Eu", "4c", 0.019, 0.25, 0.1894], ["Pt", "4c", 0.2941, 0.25, 0.9014], ["Sn", "4c", 0.1695, 0.25, 0.5788]], "relaxed_in": "r²SCAN", "starting_structure": "a calculated one from the Materials Project"}, "ground_state": {"method": "r²SCAN", "program": "dft", "energy_above_hull_meV_per_atom": 0, "magnetic_order": "antiferromagnetic"}, "notes_on_the_results": {"notes": ["At Sn the calculation gives a contact hyperfine field of size 2.5 T.", "By Löwdin's projections, Sn's valence shell holds 1.32 s and 2.79 p electrons, of which the p orbital along the axis of Vzz holds 0.88 electrons, and the two across it 0.96 each on average. These counts move charge from anions to cations, so they compare only between sites with like neighbours, and to about 0.03 electron. In our tests an imbalance of under 0.2 electron followed the gradient poorly. In a few test crystals an s electron was worth about +3.6 mm/s of shift, and a p electron −0.4.", "The remaining notes are on the crystal's structure and ground state.", "Learned potentials relaxed some other structures of this formula and put them higher, and DFT didn't calculate them, so one may still be lower.", "Spin–orbit coupling takes the ground state's density of states at the Fermi level from 0.69 to 1.12 per eV per atom. So large a change may come from a sharp peak, and is then unreliable."]}, "run_times": {"this_property": ["r²SCAN single point with electric field gradients, 2 runs (24 atoms, spin-polarised): 1.9 min (160 k-points) and 13 min (360 k-points) on 16 vCPUs (AMD EPYC).", "r²SCAN single point (24 atoms, 180 k-points, spin-polarised): 2.8 min on 16 vCPUs (AMD EPYC).", "Together these used 4.7 vCPU-hours."]}}